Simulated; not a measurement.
{"formula": "Ca2ScOsO6", "space_group": "P2_1/c", "property": "electronic permittivity and Born charges", "method": {"name": "HSE06 perturbation theory, with the ions held, on the structure from r²SCAN, in its magnetic order", "program": "dft", "known_error": "In our tests of HSE06 on 15 magnetic insulators, beside four in which it gave no value or didn't finish, the electronic permittivity was typically 6% from the measured one, and no crystal's mean error was much over 10%, except in two compounds of Eu, whose values were 20 and 51% too high, but no tested crystal had a moment on a 4d or 5d metal."}, "notes": ["The indices and the reflectance, at normal incidence, hold well below the gap and above the vibrations, and the polarisability is by Clausius and Mossotti's relation. A single permittivity is a mean over directions, and the single index and the reflectance follow from the mean electronic permittivity. The principal indices are listed lowest first, and the birefringence is their spread.", "Tensors have x along a and y in the plane of a and b, and a Born tensor is that of the atom at its site's listed position, with a row for each direction of the field. An element's sites are numbered in the structure's order.", "The structure's stability wasn't tested in HSE06.", "The values leave out spin–orbit coupling.", "The remaining notes are on the crystal's structure and ground state.", "With spin–orbit coupling a gap in r²SCAN is usually too narrow, so it needn't be nearer the real one than the gap without.", "The magnetic orders were compared without spin–orbit coupling, which is strong on Os, and can change which is lowest.", "r²SCAN can choose the wrong magnetic order, or give one to a crystal that really has none."], "caution": "Some of these results are doubtful; see the notes after them.", "values": {"electronic_permittivity": 4.77, "refractive_index": 2.18, "principal_refractive_indices": [2.163, 2.188, 2.197], "birefringence": 0.034, "reflectance_below_the_gap": 0.138, "electronic_polarisability_Å3_per_formula_unit": 15.8, "electronic_permittivity_tensor": [[4.7, 0, -0.05], [0, 4.79, 0], [-0.05, 0, 4.81]], "born_charges_e": [{"site": "Ca", "mean": 2.43, "tensor": [[2.46, -0.12, -0.11], [-0.2, 2.43, 0.1], [0.05, 0.19, 2.4]]}, {"site": "Sc", "mean": 4.94, "tensor": [[4.84, -0.57, 0.8], [0.5, 5.05, 0.04], [-0.7, 0.27, 4.93]]}, {"site": "Os", "mean": 5.83, "tensor": [[5.81, -0.32, -0.4], [0.14, 5.88, -0.07], [0.23, -0.07, 5.8]]}, {"site": "O1", "mean": -2.6, "tensor": [[-1.83, -0.01, -0.38], [-0.14, -1.59, 0.14], [-0.29, 0.11, -4.38]]}, {"site": "O2", "mean": -2.6, "tensor": [[-3.22, 1.36, 0.14], [1.31, -2.89, -0.09], [0.25, -0.08, -1.69]]}, {"site": "O3", "mean": -2.61, "tensor": [[-2.73, -1.3, 0.15], [-1.37, -3.41, 0.3], [0.23, 0.32, -1.7]]}]}, "structure": {"cell": {"a": 5.449, "b": 5.615, "c": 9.495, "beta": 124.85}, "sites": [["Ca", "4e", 0.2627, 0.0529, 0.7497], ["Sc", "2a", 0, 0, 0], ["Os", "2d", 0.5, 0, 0.5], ["O", "4e", 0.1652, 0.0299, 0.2581], ["O", "4e", 0.2573, 0.6963, 0.0476], ["O", "4e", 0.3579, 0.2118, 0.0501]], "relaxed_in": "r²SCAN", "starting_structure": "a calculated one from the Materials Project"}, "ground_state": {"method": "r²SCAN", "program": "dft", "energy_above_hull_meV_per_atom": 0, "magnetic_order": "antiferromagnetic"}, "notes_on_the_results": {"notes": ["Where the gap without exact exchange is narrow or closed, as it is here, HSE06's electronic permittivity can be far off.", "The remaining notes are on the crystal's structure and ground state.", "Without a U, the gap in r²SCAN of a compound with moments on an open d shell can be several times too narrow."]}, "run_times": {"this_property": ["HSE06 single point (20 atoms, 36 k-points, spin-polarised): 47 s on 16 vCPUs (AMD EPYC).", "HSE06 DFPT permittivity and Born charges with their ground state (20 atoms, 36 k-points, further k-points of its own for the field's response, spin-polarised): 11 min on 32 vCPUs (AMD EPYC).", "Together these used 5.9 vCPU-hours."]}}